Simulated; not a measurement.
{"step": "CH3NH* → CH3N* + H*", "face": "TaSi₂(10-12)", "about": "Part of a network of reactions for the thermal atomic layer deposition of TaSi2 on itself. The slab was cut from the crystal at rev-vdW-DF2's lattice (a = 4.800, c = 6.586 Å), and is 7.6 Å thick, with its lowest 52% of atoms held and Si outermost. In rev-vdW-DF2 it had the lowest surface energy of 24 endings of 6 low-index faces that aren't polar, each in its smallest cell, at chemical potentials midway between those of the film's equilibria with its two neighbouring solids. In rev-vdW-DF2's tests of this slab with Cl, CO and an adatom, a finer k-mesh than the energies' moved an energy of adsorption by up to 0.009 eV (0.6%), a wider cell (where the site was the same) by 0.01 eV (0.7%), and more held layers by 0.06 eV (3.8%), where the percentages are of those energies' mean size.", "method": "Plane-wave PAW DFT in our DFT code. rev-vdW-DF2 made the structures and vibrations, from starts that learned potentials proposed, and r²SCAN+rVV10, optB88-vdW and RPBE are single points on those structures. optB88-vdW is close kin to rev-vdW-DF2, so their agreement shows little, and RPBE has no dispersion, so it binds large fragments too weakly. A star marks what is adsorbed. Each fragment is alone in its cell on a clean face, where a film that grows is crowded and rough. Energies are electronic, with no zero-point energy unless they say so. The slab is Ta27Si60, with its lowest 45 atoms held, in a cell of 1.53 nm² by 25 Å, with a dipole correction. Its k-mesh is 2×2 shifted for structures and 3×3 shifted for energies, which are extrapolated from a Gaussian smearing of 0.2 eV. Each energy had a search for lower electronic states. rev-vdW-DF2's also tested for a magnet, and the other methods have spin only where it found one. Wavenumbers are with the slab held still, so by the reduced mass the stretch of a bond to one of its atoms is too low, by up to about half where that atom is much the lighter. Reactants and products are each at their lowest found, and apart, from runs that aren't among those timed here. Atoms count as bonded within 1.22 times the sum of their covalent radii plus 0.1 Å, and hollows of different stacking aren't told apart.", "search": "The learned potential PET-MAD began 18 scans and 40 guesses with the bonds half made, and refined the lowest, which it also tried at 24 other places. Another learned potential climbed from 32 copies of the lowest tops. DFT tried 3 of the lowest paths, and a lower one may exist. Moves between sites and conformers are taken to be faster than the step. One calculator jumped between all these structures, which is the likely cause of any warning on its trajectory's energy.", "known_errors": ["Against 15 barriers of small molecules on Ru, Rh, Ir and NiAl, derived from measurements (three are those of functionals that match molecular beams, one of them RPBE), the mean absolute error was 0.41 eV (46% of the mean size) in rev-vdW-DF2, 0.50 (55%) in r²SCAN+rVV10, 0.35 (39%) in optB88-vdW and 0.16 (18%) in RPBE. On average rev-vdW-DF2 put the 7 from the gas 0.56 eV (77%) too low, the 5 splittings on the surface 0.29 eV (31%) too low and the 3 recombinations 0.28 eV (22%) too high. In rev-vdW-DF2, 29 differences between them of over 0.2 eV (0.87 on average) were 58% off, and 86% had the right sign. So rev-vdW-DF2 missed our pass mark (0.2 eV and 25%, with differences under 50% off and 85% right in sign). RPBE met it. Trends between faces are barely tested. No measured case had a halogen, a precursor or a large ligand, or was on Mo or a silicide.", "A random 162 steps were searched again on PET-MAD alone, about three times as hard and from another seed. In rev-vdW-DF2 its top was over 0.1 eV lower (about 14% of a typical barrier) in 24, and that much higher in 11. Only 10 of the lower ones were converged saddles that lead to the products, and those were at most 0.5 eV lower.", "As a test of the program alone, VASP made r²SCAN+rVV10 single points on the same structures for 1099 steps of smaller fragments without spin. Its barriers differed from our DFT code's by a mean 0.004 eV (0.6% of their mean size), and by at most 0.03."], "outcome": "The top is a saddle that was converged on DFT's forces, with a negative curvature along its mode. DFT relaxations from its two sides gave the structures before and after it. Those could stop at 0.05 eV/Å, so either may be a shelf and no true minimum.", "top_above_the_reactants_eV": {"rev-vdW-DF2": 1.18, "r²SCAN+rVV10": 1.36, "optB88-vdW": 1.21, "RPBE": 1.23, "range": "0.18 eV, 14% of their mean size (0.18 eV without RPBE)"}, "reaction_energy_eV": {"rev-vdW-DF2": -0.22, "r²SCAN+rVV10": -0.17, "optB88-vdW": -0.27, "RPBE": 0.02, "range": "0.29 eV, 171% of their mean size (0.10 eV without RPBE)", "signs": "too near zero to tell"}, "rates": {"about": "By transition-state theory, at kT/h over the highest in free energy of the top and the two sides, with no tunnelling, diffusion or count of equivalent paths. Where two fragments meet, a constant is per site, and is to be multiplied by both coverages. The adsorbate's atoms vibrate harmonically on a rigid slab, with imaginary modes and those under 50 cm⁻¹ raised to that, which understates the entropy of what is loosely bound.", "°C": [200, 300, 400], "forward": {"rev-vdW-DF2_zero_point_change_to_the_top_eV": -0.24, "rev-vdW-DF2_prefactor_over_the_top_at_300_°C_per_s": "1.3e+13", "log10_rate_constant_per_s": {"rev-vdW-DF2": [3.0, 4.8, 6.1], "r²SCAN+rVV10": [1.0, 3.2, 4.8], "optB88-vdW": [2.6, 4.5, 5.9], "RPBE": [2.4, 4.4, 5.8], "range": [2.0, 1.6, 1.3], "range_without_RPBE": [2.0, 1.6, 1.3]}}, "backward": {"rev-vdW-DF2_zero_point_change_to_the_top_eV": -0.08, "rev-vdW-DF2_prefactor_over_the_top_at_300_°C_per_s": "2.4e+13", "log10_rate_constant_per_s": {"rev-vdW-DF2": [-0.8, 1.8, 3.6], "r²SCAN+rVV10": [-2.2, 0.6, 2.6], "optB88-vdW": [-1.6, 1.1, 3.0], "RPBE": [1.3, 3.5, 5.0], "range": [3.5, 2.9, 2.4], "range_without_RPBE": [1.4, 1.2, 1.0]}}}, "in_rev-vdW-DF2": {"apart": {"CH3NH*": "N to 1 Si and 1 Ta", "CH3N*": "N to 1 Si and 2 Ta", "H*": "H to 1 Si and 1 Ta"}, "along_the_path": {"before": {"eV_against_the_top_on_the_structures_mesh": -1.17, "parting_N5–H6_Å": 1.03, "bonded": "N to 1 Si and 1 Ta"}, "top": {"eV_against_the_top_on_the_structures_mesh": 0.0, "parting_N5–H6_Å": 1.55, "bonded": "N to 1 Si and 1 Ta; H to 1 Si"}, "after": {"eV_against_the_top_on_the_structures_mesh": -0.7, "parting_N5–H6_Å": 2.75, "bonded": "N to 1 Si and 1 Ta; H to 1 Si and 1 Ta"}}, "at_the_top": {"bonds_to_the_slab_Å": {"N5–Si(s)": [1.76], "N5–Ta(s)": [2.14], "H6–Si(s)": [1.88]}, "own_bonds_Å": {"C1–H2": 1.1, "C1–H3": 1.1, "C1–H4": 1.1, "C1–N5": 1.46}, "bader_charge_e": -1.21, "bader_charges_e": {"C1": 0.34, "H2": 0.01, "H3": 0.02, "H4": 0.02, "N5": -1.53, "H6": -0.07}, "work_function_eV": {"clean": 4.94, "with_it": 4.65}, "d_band_centre_of_the_bonded_atoms_when_clean_eV": 0.62, "largest_move_of_a_slab_atom_Å": 0.16, "wavenumbers_cm-1": "1346i 105 152 168 312 401 511 543 1018 1074 1108 1118 1391 1431 1434 2906 2969 2979", "structure_Å": "C1 0.00 0.00 2.33; H2 -0.95 0.00 2.89; H3 0.63 -0.83 2.69; H4 0.54 0.94 2.53; N5 -0.23 -0.12 0.89; H6 -0.87 1.21 0.41; Ta(s) 1.15 -0.04 -0.74; Si(s) -1.26 -1.25 0.02; Si(s) -2.53 1.71 -0.33"}}, "run_times": ["a search for a fragment's poses with the learned potential PET-MAD (93 atoms): 232 s on 16 vCPUs (AMD EPYC).", "a search for a step's saddles with the learned potential PET-MAD (93 atoms): 928 s on 16 vCPUs (AMD EPYC).", "rev-vdW-DF2 search for a saddle and its ends in our DFT code, with the learned potential PET-MAD choosing the steps, 2 runs (93 atoms): 462 to 737 s each on 16 vCPUs (AMD EPYC).", "rev-vdW-DF2 relaxation of a slab in our DFT code (87 atoms): 36 s on 16 vCPUs (AMD EPYC).", "rev-vdW-DF2 single point on a slab in our DFT code, with a search for lower electronic states, 3 runs (87 to 93 atoms): 24 to 986 s each on 16 vCPUs (AMD EPYC, Intel Xeon).", "r²SCAN+rVV10 single point on a slab in our DFT code, with a search for lower electronic states, 2 runs (87 to 93 atoms): 135 to 353 s each on 16 vCPUs (AMD EPYC, Intel Xeon).", "optB88-vdW single point on a slab in our DFT code, with a search for lower electronic states, 2 runs (87 to 93 atoms): 43 to 75 s each on 16 vCPUs (AMD EPYC).", "RPBE single point on a slab in our DFT code, with a search for lower electronic states, 2 runs (87 to 93 atoms): 48 to 58 s each on 16 vCPUs (AMD EPYC).", "searches for saddles and their ends with a learned potential, and not DFT (93 atoms): 15 s on one shared H100.", "rev-vdW-DF2 force constants of an adsorbate by finite differences in our DFT code (93 atoms): 2,491 s on 16 vCPUs (Intel Xeon)."]}